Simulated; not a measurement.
{"formula": "Sr4BiAsO", "space_group": "I4mm", "property": "quasiparticle band gap", "method": {"name": "G₀W₀ from r²SCAN, without phonons or spin–orbit coupling, but for the values that name the coupling", "program": "dft", "known_error": "In our tests on nine simple compounds of Tl, Pb or Bi, G₀W₀ from r²SCAN was 0.3 eV too wide on average with spin–orbit coupling."}, "notes": ["For the gap with spin–orbit coupling, each band edge is moved as the coupling moves it in r²SCAN.", "The DFT code gives the quasiparticle levels, and our own scripts extrapolate them in plane waves and k-points and interpolate them onto a denser mesh of k-points.", "Coordinates of k are in the reciprocal axes of the conventional cell."], "values": {"band_gap_eV": 2.15, "gap_type": "indirect", "valence_top_at": "Γ", "conduction_bottom_at": "zone-boundary point k = (0, 0, 1)", "least_direct_gap_eV": 2.22, "least_direct_gap_at": "zone-boundary point k = (0, 0, 1)", "numerical_error_eV": 0.06, "quasiparticle_weight_at_valence_top": 0.77, "quasiparticle_weight_at_conduction_bottom": 0.79, "gap_between_the_same_states_in_r²SCAN_eV": 1.45, "gap_between_the_same_states_with_bare_exchange_eV": 6.3, "band_gap_with_spin_orbit_eV": 1.76, "least_direct_gap_with_spin_orbit_eV": 1.82}, "structure": {"cell": {"a": 4.888, "c": 17.271}, "sites": [["Sr", "2a", 0, 0, 0], ["Sr", "2a", 0, 0, 0.3514], ["Sr", "4b", 0, 0.5, 0.1586], ["Bi", "2a", 0, 0, 0.8036], ["As", "2a", 0, 0, 0.5315], ["O", "2a", 0, 0, 0.143]], "relaxed_in": "r²SCAN+rVV10", "starting_structure": "a calculated one, made by putting other elements into a structure from the Materials Project or the Crystallography Open Database and relaxing it with the learned potential PET-OMat"}, "ground_state": {"method": "r²SCAN+rVV10", "program": "dft", "energy_above_hull_meV_per_atom": 0, "band_gap_eV": 1.42, "band_gap_with_spin_orbit_eV": 1.03, "magnetic_order": "none"}, "notes_on_the_results": {"notes": ["G₀W₀ starts from r²SCAN without rVV10, whose gap on this structure is 1.45 eV.", "On 72 k-points, with the screening and the empty bands cut off at 100 eV, G₀W₀'s gap is an unconverged 2.00 eV. Extrapolating the mesh, from 32 and 72 points, changes that by +0.01 eV. Extrapolating the basis, by runs with harder PAW files and cutoffs of up to 260 eV on a coarser mesh, and by a remainder that is fitted to higher cutoffs in small cells, changes it by +0.14 eV. The numerical error is about ±0.06 eV, mostly from the basis."]}, "run_times": {"this_property": ["G₀W₀@r²SCAN quasiparticle energies with their ground state, 4 runs (7 atoms): from 7 s (2×2×2 k-mesh, 506 bands, 100 eV screening cutoff) to 33 s (2×2×2 k-mesh, 1,035 bands, 165 eV screening cutoff) on 4 vCPUs (AMD EPYC), summing to 87 s.", "G₀W₀@r²SCAN quasiparticle energies with their ground state, 2 runs (7 atoms): 22 s (72 k-points, 506 bands, 100 eV screening cutoff) and 25 s (2×2×2 k-mesh, 2,006 bands, 260 eV screening cutoff) on 16 vCPUs (AMD EPYC).", "r²SCAN+rVV10 single point with band energies (7 atoms, 75 k-points, bands at 15 k-points): 10 s on 4 vCPUs (AMD EPYC).", "r²SCAN single point, 2 runs (7 atoms): 7 s (75 k-points) and 8 s (243 k-points) on 4 vCPUs (AMD EPYC).", "r²SCAN single point with band energies, 4 runs (7 atoms, 75 k-points): from 7 s (bands at 6 k-points) to 12 s (bands at 50 k-points) on 4 vCPUs (AMD EPYC), summing to 36 s.", "r²SCAN+SOC single point with band energies (7 atoms, 75 k-points, with a search for the band edges over many further k-points): 9 s on 16 vCPUs (AMD EPYC).", "Together these used 25 vCPU-minutes."]}}